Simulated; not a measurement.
{"formula": "Ba2AuScO4", "space_group": "P4/mmm", "property": "lattice thermal conductivity", "of": {"temperature_K": 600}, "method": {"name": "the phonons' Boltzmann equation with three-phonon, four-phonon and isotope scattering, and wave-like tunnelling between branches, on forces from r²SCAN", "program": "The DFT code, phono3py 4.13 and FourPhonon 1.3, with our own scripts for the force constants", "known_error": "In our tests near 300 K, some in PBEsol, crystals that were too anharmonic for this method or had imaginary modes came out at 0.3 to 4 times the measured value."}, "notes": ["The crystal is taken as perfectly ordered, and any mixing of its elements on one kind of site, as in a solid solution, would usually lower the conductivity, and greatly if their masses differ widely.", "Wavevectors q are in the reciprocal axes of the conventional cell.", "The values leave out spin–orbit coupling.", "The remaining notes are on the crystal's structure and ground state.", "In our tests on compounds of Rh, Ir, Pd, Pt or Au with oxygen or a halogen, the gap in r²SCAN was typically 30 to 50% narrower than HSE06's, which may itself be too wide.", "With spin–orbit coupling a gap in r²SCAN is usually too narrow, so it needn't be nearer the real one than the gap without."], "caution": "Some of these results are doubtful; see the notes after them.", "values": {"conductivity_W_per_m_K": null}, "structure": {"cell": {"a": 4.127, "c": 8.333}, "sites": [["Ba", "2g", 0, 0, 0.2758], ["Au", "1c", 0.5, 0.5, 0], ["Sc", "1d", 0.5, 0.5, 0.5], ["O", "2e", 0, 0.5, 0.5], ["O", "2h", 0.5, 0.5, 0.2393]], "relaxed_in": "r²SCAN", "starting_structure": "a calculated one, made by putting other elements into a structure from the Materials Project or the Crystallography Open Database and relaxing it with the learned potential PET-OMat"}, "ground_state": {"method": "r²SCAN", "program": "dft", "energy_above_hull_meV_per_atom": 0, "magnetic_order": "none"}, "notes_on_the_results": {"notes": ["The conductivity isn't settled, since at 600 K the calculated widths of its phonons are on average 9.8% of their frequencies, and we trust this perturbation theory only up to 8%. The fitted force constants give no imaginary phonon.", "The solution itself came to 1.87 W/(m K), as a mean over directions. That and the figures below may be far off, and count as no values. In our tests, crystals that were too anharmonic mostly came out at 0.4 to 0.9 times their measured conductivities, but CuI at 4 times. The force constants were fitted to the forces in 90 randomly displaced supercells, with Born charges found by perturbation theory with r²SCAN.", "By direction, the solution came to 1.82 W/(m K) in the plane of a and b, and 1.98 along c.", "The heat capacity is 2.23 MJ/(m³ K). In displacements as large as classical thermal motion's, the cubic forces are 25% of the harmonic ones. The strongest bonds set that figure, which says little of a loosely held atom. Over all the modes, most of which carry little heat, the phonons' widths are on average 9.8% of their frequencies. Four-phonon collisions make 21% of the scattering of those that carry the heat.", "Half of the heat is carried by phonons below 68 cm⁻¹, and nine tenths below 358, in a spectrum that reaches 733 and whose widest gap runs from 461 to 506. Half is carried by free paths of over 2.9 nm, in modes that hold 3.2% of the heat capacity. Half is carried by phonons that are faster than 2.7 km/s, and half by those that live longer than 1.7 ps. These medians follow whichever modes still carry the heat, so more scattering can raise them.", "By frequency, in steps of 50 cm⁻¹ from zero, the shares of the heat are 41, 16, 6, 4, 5, 6, 10, 6 and 4%, with 2% above 450. By branch, counted from the lowest at each wavevector, the first 6 carry 18, 16, 16, 2, 1 and 1%, and the other 18 together 46%.", "These are the 8 modes with the largest shares of the heat on this mesh of 1,183 wavevectors, each with its number of equivalent wavevectors, its frequency, speed and lifetime, and their joint share: branch 3 at q = (1/13, 0, 1/7), ×8, 38 cm⁻¹, 4.4 km/s, 10 ps, 4.1%; branch 3 at q = (1/13, 0, 0), ×4, 30 cm⁻¹, 4.2 km/s, 14 ps, 3.0%; branch 1 at q = (1/13, 1/13, 1/7), ×8, 27 cm⁻¹, 2.6 km/s, 17 ps, 2.1%; branch 1 at q = (1/13, 0, 1/7), ×8, 20 cm⁻¹, 2.6 km/s, 14 ps, 2.1%; branch 3 at q = (0, 0, 1/7), ×2, 33 cm⁻¹, 5.6 km/s, 11 ps, 2.0%; branch 2 at q = (1/13, 0, 0), ×4, 18 cm⁻¹, 2.7 km/s, 20 ps, 1.9%; branch 1 at q = (1/13, 0, 0), ×4, 10 cm⁻¹, 1.7 km/s, 48 ps, 1.6%; branch 2 at q = (1/13, 1/13, 0), ×4, 25 cm⁻¹, 2.6 km/s, 22 ps, 1.5%. The modes nearest Γ also stand for the longer waves that the mesh misses, so their shares, and those of the lowest frequencies, depend on the mesh. The four-phonon rates are sampled at random, so the lifetime and share of a mode that is scattered mostly that way can be far off.", "It would be 23% higher without four-phonon scattering, the same with one isotope of each element, and the same by relaxation times, which treat every collision as resisting the flow. Tunnelling between modes gives 20% of it, or 0.37 W/(m K), which is left out of the shares of the heat above. Our own correction for the longest sound waves, which phono3py's mesh samples poorly, gives 8% of the conductivity. In grains of 100 nm, whose walls scatter every phonon, it is 1.67 W/(m K), or 89% as much. Of the heat in those grains, tunnelling aside, half is carried below 96 cm⁻¹ and nine tenths below 369, and the lowest three branches carry 44%. With the bulk crystal's tunnelling, the conductivity within such a grain is 1.64 W/(m K) along a, 1.64 along b and 1.74 along c. Tunnelling isn't calculated again for the mean values without four-phonon scattering, with one isotope of each element and in grains, but is held at 0.37 W/(m K).", "By the fitted force constants, the lowest optical mode at Γ is 71 cm⁻¹, moving the atoms mostly perpendicular to c, with 60% of its kinetic energy on Au and 37% on Ba; and the lowest mode of the waves that double the cell, at Z, is 26 cm⁻¹, moving the atoms mostly perpendicular to c, with 70% of its kinetic energy on Ba, 18% on O and 12% on Sc. Under 40 cm⁻¹ the fit can be off by tens of cm⁻¹, and can hide a weak instability.", "At 600 K its phonons are strongly damped. Heat then also shifts their frequencies, which is left out, and can change the value by a third or more.", "A separate calculation of its harmonic spectrum, by frozen waves, found no imaginary mode at its own wavevectors."]}, "run_times": {"this_property": ["Drawing of randomly displaced supercells: 1 s on 4 vCPUs (AMD EPYC).", "r²SCAN single point, 92 runs: from 11 s (40 atoms, 3 k-points) to 36 s (40 atoms, 2×2×2 k-mesh) on 4 vCPUs (AMD EPYC), summing to 32 min.", "r²SCAN single point, 2 runs (40 atoms, 10 k-points): 11 to 12 s each on 16 vCPUs (AMD EPYC).", "r²SCAN DFPT permittivity and Born charges with their ground state (8 atoms, 100 k-points, further k-points of its own for the field's response): 26 s on 4 vCPUs (AMD EPYC 9R14).", "phono3py and FourPhonon, phonon Boltzmann transport with three-phonon scattering and randomly sampled four-phonon processes, after a fit of force constants to given forces (8 atoms, 1,183 three-phonon q-points): 3.0 min on 16 vCPUs (Intel Xeon).", "Together these used 3.1 vCPU-hours."]}}